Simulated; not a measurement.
{"material": "amorphous SiO₂/largely crystalline HfO₂ with an oxide layer of 75% Al and 25% Ca", "family": "dipole layers between amorphous silica and largely crystalline hafnia", "design": {"dopant": "Ca", "codopant": "Al", "share": 75}, "added_cations_1e14_per_cm2": {"Al": 5.44, "Ca": 1.81}, "method": "Learned potentials made this structure. NEP89 quenched the two films, and PET-MAD relaxed them, and then, with every mass set to 25 u, melted the middle of the stack at 5000 K, held it at 3200 K for 4.5 ps, cooled it to 1400 K in 9 ps and then to 100 K, and relaxed it. r²SCAN at 500 eV (PAW, Γ point, dipole correction) then relaxed it for up to 12 steps, towards 0.12 eV/Å. Atoms tagged 0 stayed where the potentials put them, and those tagged 2 moved as one body. The undoped stacks' and crystalline oxides' values were calculated beforehand in the DFT code, with the same PAW files. A threshold shift is the vacuum step of a blank, which is the same stack with a layer of HfO₂, less this stack's.", "check_against_measurements": "This method missed its check: for six elements, differences between mean shifts were 0.32 V off, where 0.25 was allowed and predicting no change gives 0.44. That supports a large change's direction, and not its size. The other quantities are unchecked. Measured with Al alone, in other stacks: +40 mV for each 10¹⁴/cm² (Suarez-Segovia et al., IEEE Electron Device Letters), and +0.12 V for 0.56 nm of its oxide (Zheng et al., IEEE Transactions on Electron Devices, 2022). No measured shift was compared for Ca.", "limits": "There is no silicon channel, gate metal or fixed charge, and the layer was put at the interface by hand. The potentials have no explicit long-range electrostatics. PET-MAD's energies favour large dipoles more than r²SCAN's do, so it probably exaggerates differences between layers. The slab's free faces can set its gap. The melt's height is fixed by an assumed volume for each oxide, which the added thickness mostly repeats.", "note": "This is one small glass. Its step scatters from glass to glass by 0.6 to 1.2 V, depending on the layer, so only the mean of many is a prediction. A state's shares are as the DFT code divides it among the atoms, and another division would give other shares.", "zero_of_the_shifts": "The blank only adds HfO₂ to HfO₂, which should shift nothing, yet its vacuum step lies 0.26 ± 0.05 V from that of the stack with no layer, for an unknown cause. So the zero of these shifts is unsure by about that much, and those from the blank were mostly more negative than the measured ones. This layer's mean shift is negative from the blank and positive from the stack with no layer, so the calculation doesn't show which way it moves a threshold.", "threshold_shift_of_all_cells_V": {"mean": -0.211, "standard_error": 0.076, "cells": 126, "mean_from_the_stack_with_no_layer": 0.06}, "r2SCAN": {"vacuum_step_hafnia_less_silica_eV": -1.972, "slab_gap_eV": 4.26, "highest_filled_state_shares": {"O": 0.95, "Si": 0.03, "Hf": 0.0, "Al": 0.01, "Ca": 0.0}, "lowest_empty_state_shares": {"O": 0.39, "Si": 0.0, "Hf": 0.61, "Al": 0.0, "Ca": 0.0}, "threshold_shift_V": 0.479, "largest_force_left_eV_per_angstrom": 0.139, "dopants": {"Al": {"effective_coordination_number": 4.04, "oxygen_bond_angstrom": 1.799, "share_of_its_oxygens_on_Si": 0.48, "share_of_its_oxygens_on_Hf": 0.48}, "Ca": {"effective_coordination_number": 5.71, "oxygen_bond_angstrom": 2.441, "share_of_its_oxygens_on_Si": 0.5, "share_of_its_oxygens_on_Hf": 0.5}}, "Si_O_Si_bridges": 41, "oxygens_on_one_Si": 14, "O_O_bonds": 0}, "HSE06_on_that_structure": {"vacuum_step_hafnia_less_silica_eV": -2.113, "slab_gap_eV": 5.368}, "structure_from_the_learned_potentials": {"cell_angstrom": [10.5, 10.5, 28.0], "elements": "O Si Si O O Si Si O O Si O O Si O O O O O Si O O O O O O O O O Si O O Si O O O Si Si O O O Si O O O Si O O Si O O Si Si Si O Si O O O O Si O O Si Si Si O Si Si O O O O Hf Hf O Hf Hf O O O Hf Hf O O O O O O O O O O Hf O O O Hf Hf Hf O O O O O O Hf O Hf O O O O O O O O O Hf Hf Hf O O O Hf O O O Hf O O Hf Hf Hf O O Hf O O Hf O O Hf O Hf Al Al O O O Ca O Al O Ca O O O O O O Al Al Al", "tags": "1000101111101001001100001010101011101111000010000101110001101010001001101211121122121222121222211212211122211212112222212111111212112122221111221111111111111111111", "positions_angstrom": [[10.088, 0.073, 9.771], [2.773, 7.508, 5.965], [5.548, 6.995, 6.769], [3.584, 1.217, 7.71], [3.04, 2.048, 11.995], [3.217, 6.475, 8.476], [10.101, 4.84, 10.53], [8.785, 4.098, 11.248], [3.901, 0.2, 10.317], [6.456, 6.739, 13.287], [7.444, 2.597, 9.23], [2.497, 7.604, 7.565], [3.729, 0.53, 11.895], [8.548, 8.969, 5.807], [0.393, 4.509, 6.544], [0.838, 8.12, 12.656], [6.854, 7.806, 7.281], [10.115, 5.268, 8.907], [3.563, 1.477, 9.299], [5.225, 6.726, 12.203], [9.142, 8.653, 8.378], [6.147, 5.694, 6.008], [2.276, 0.732, 5.578], [8.913, 0.657, 7.345], [0.835, 3.942, 10.937], [10.33, 0.14, 5.2], [0.579, 1.261, 12.076], [8.212, 4.478, 7.251], [9.87, 0.756, 12.969], [4.796, 1.503, 5.428], [8.74, 4.269, 14.044], [2.027, 4.667, 6.498], [3.466, 6.346, 10.121], [9.075, 8.528, 11.072], [2.072, 1.958, 9.553], [0.05, 9.358, 8.798], [5.996, 3.442, 9.346], [4.784, 2.473, 9.808], [5.843, 4.795, 10.288], [6.439, 5.983, 14.841], [6.69, 4.342, 6.708], [7.545, 0.778, 5.084], [4.416, 7.71, 5.813], [2.776, 3.269, 6.088], [8.766, 10.073, 10.63], [5.593, 3.934, 7.851], [2.401, 5.958, 5.53], [9.656, 5.201, 7.36], [9.346, 6.672, 6.749], [9.135, 1.914, 13.778], [8.824, 0.057, 5.812], [7.856, 4.332, 12.581], [0.066, 7.852, 11.242], [0.814, 8.309, 9.832], [1.202, 10.078, 5.905], [2.55, 5.073, 7.986], [4.798, 6.534, 8.13], [10.337, 6.24, 11.356], [3.906, 4.507, 12.013], [6.364, 1.635, 5.841], [6.444, 3.519, 12.867], [6.475, 1.238, 7.423], [9.767, 3.1, 14.637], [3.366, 1.736, 6.195], [7.773, 1.135, 8.407], [0.888, 9.844, 7.496], [4.605, 5.62, 11.105], [8.456, 7.984, 7.073], [6.737, 3.186, 5.596], [7.614, 5.925, 12.5], [7.58, 0.029, 9.605], [1.851, 8.677, 5.312], [4.338, 3.584, 18.796], [4.508, 2.394, 22.49], [1.847, 7.9, 15.414], [8.239, 3.709, 18.842], [0.868, 9.007, 18.8], [2.757, 1.245, 22.914], [4.98, 1.061, 12.858], [4.729, 1.819, 18.005], [2.755, 10.311, 21.387], [6.26, 10.31, 21.385], [0.838, 5.427, 17.254], [4.507, 3.647, 20.908], [3.041, 9.839, 12.697], [6.26, 8.937, 22.855], [9.758, 8.936, 22.866], [8.018, 8.899, 20.904], [4.443, 9.909, 17.301], [2.755, 6.498, 22.915], [6.297, 10.011, 19.196], [4.508, 0.922, 21.099], [9.755, 5.056, 21.391], [8.007, 6.175, 21.095], [6.258, 1.245, 22.913], [2.738, 10.083, 19.241], [7.913, 8.709, 18.687], [4.507, 7.644, 22.487], [2.538, 6.533, 16.663], [0.999, 8.898, 20.904], [8.01, 3.649, 20.906], [9.594, 10.102, 19.254], [6.184, 7.442, 19.121], [2.359, 7.725, 18.433], [1.006, 0.926, 21.098], [2.754, 5.058, 21.393], [4.506, 6.172, 21.1], [1.133, 3.767, 18.642], [6.275, 4.614, 19.262], [6.259, 3.686, 22.861], [9.996, 2.435, 18.812], [8.009, 0.925, 21.095], [2.551, 2.322, 19.078], [5.865, 1.258, 15.518], [1.006, 3.647, 20.911], [2.753, 8.938, 22.855], [6.257, 6.497, 22.914], [8.009, 2.392, 22.489], [6.257, 5.058, 21.39], [6.172, 6.069, 17.621], [4.508, 8.897, 20.904], [5.012, 4.447, 17.088], [9.79, 7.676, 18.294], [6.202, 0.6, 17.354], [9.453, 6.702, 15.543], [9.859, 4.894, 19.294], [8.063, 10.134, 17.164], [8.009, 7.644, 22.486], [0.884, 0.053, 17.396], [9.753, 3.684, 22.865], [9.525, 1.041, 17.482], [2.849, 0.936, 17.548], [1.004, 7.645, 22.488], [2.808, 4.898, 19.171], [9.754, 6.493, 22.916], [9.758, 10.306, 21.389], [9.757, 1.241, 22.916], [1.005, 6.173, 21.1], [4.347, 8.559, 18.743], [8.12, 5.153, 17.401], [2.153, 2.829, 16.748], [1.74, 9.444, 14.133], [2.757, 3.687, 22.866], [1.006, 2.391, 22.493], [1.488, 2.376, 11.121], [4.564, 3.022, 12.624], [7.55, 2.07, 17.918], [8.625, 0.289, 12.044], [2.654, 5.29, 15.153], [0.567, 6.076, 13.932], [7.324, 7.661, 16.922], [9.69, 6.174, 17.259], [9.604, 2.596, 16.164], [6.224, 3.655, 15.25], [0.784, 3.602, 14.343], [7.133, 8.1, 13.86], [3.965, 2.909, 14.403], [10.474, 10.27, 14.127], [2.948, 0.387, 15.279], [4.434, 7.077, 17.241], [2.406, 3.568, 15.147], [4.407, 1.128, 14.587], [7.807, 7.266, 15.274]]}, "structure_after_r2SCAN": {"cell_angstrom": [10.5, 10.5, 28.0], "elements": "O Si Si O O Si Si O O Si O O Si O O O O O Si O O O O O O O O O Si O O Si O O O Si Si O O O Si O O O Si O O Si O O Si Si Si O Si O O O O Si O O Si Si Si O Si Si O O O O Hf Hf O Hf Hf O O O Hf Hf O O O O O O O O O O Hf O O O Hf Hf Hf O O O O O O Hf O Hf O O O O O O O O O Hf Hf Hf O O O Hf O O O Hf O O Hf Hf Hf O O Hf O O Hf O O Hf O Hf Al Al O O O Ca O Al O Ca O O O O O O Al Al Al", "tags": "1000101111101001001100001010101011101111000010000101110001101010001001101211121122121222121222211212211122211212112222212111111212112122221111221111111111111111111", "positions_angstrom": [[10.063, 0.072, 9.772], [2.773, 7.508, 5.965], [5.548, 6.995, 6.769], [3.584, 1.217, 7.71], [2.955, 2.065, 11.916], [3.217, 6.475, 8.476], [10.061, 4.882, 10.508], [8.614, 4.331, 11.067], [3.857, 0.222, 10.238], [6.321, 7.02, 13.09], [7.406, 2.589, 9.25], [2.497, 7.604, 7.565], [3.723, 0.581, 11.805], [8.548, 8.969, 5.807], [0.393, 4.509, 6.544], [0.757, 8.357, 12.563], [6.854, 7.806, 7.281], [10.115, 5.268, 8.907], [3.514, 1.524, 9.275], [5.044, 6.855, 12.102], [9.142, 8.653, 8.378], [6.147, 5.694, 6.008], [2.276, 0.732, 5.578], [8.913, 0.657, 7.345], [0.611, 3.797, 10.955], [10.33, 0.14, 5.2], [0.65, 1.027, 12.086], [8.212, 4.478, 7.251], [9.791, 0.825, 12.926], [4.796, 1.503, 5.428], [8.648, 4.571, 13.799], [2.027, 4.667, 6.498], [3.376, 6.452, 10.093], [9.032, 8.507, 11.01], [2.01, 1.98, 9.502], [0.05, 9.358, 8.798], [5.973, 3.47, 9.348], [4.725, 2.538, 9.839], [5.775, 4.864, 10.242], [6.353, 6.392, 14.689], [6.69, 4.342, 6.708], [7.545, 0.778, 5.084], [4.416, 7.71, 5.813], [2.776, 3.269, 6.088], [8.725, 10.059, 10.607], [5.593, 3.934, 7.851], [2.401, 5.958, 5.53], [9.656, 5.201, 7.36], [9.346, 6.672, 6.749], [9.184, 2.235, 13.369], [8.824, 0.057, 5.812], [7.719, 4.6, 12.394], [0.044, 7.897, 11.181], [0.828, 8.318, 9.8], [1.202, 10.078, 5.905], [2.55, 5.073, 7.986], [4.798, 6.534, 8.13], [10.423, 6.272, 11.341], [3.767, 4.576, 11.852], [6.364, 1.635, 5.841], [6.343, 3.752, 12.715], [6.475, 1.238, 7.423], [9.753, 3.44, 14.243], [3.366, 1.736, 6.195], [7.773, 1.135, 8.407], [0.888, 9.844, 7.496], [4.515, 5.705, 11.026], [8.456, 7.984, 7.073], [6.737, 3.186, 5.596], [7.453, 6.183, 12.3], [7.55, 0.015, 9.58], [1.851, 8.677, 5.312], [4.165, 4.15, 18.355], [4.365, 2.976, 22.018], [1.84, 8.233, 15.244], [8.082, 4.263, 18.375], [0.79, 9.459, 18.339], [2.614, 1.827, 22.442], [4.987, 1.248, 12.648], [4.617, 2.524, 17.336], [2.612, 10.893, 20.915], [6.118, 10.892, 20.913], [0.734, 5.862, 16.802], [4.365, 4.228, 20.437], [3.149, 9.901, 12.7], [6.117, 9.519, 22.383], [9.615, 9.518, 22.395], [7.876, 9.48, 20.432], [4.338, 10.54, 16.931], [2.613, 7.08, 22.444], [6.179, 10.568, 18.776], [4.365, 1.504, 20.628], [9.612, 5.638, 20.919], [7.864, 6.756, 20.624], [6.116, 1.827, 22.442], [2.608, 10.619, 18.801], [7.819, 9.242, 18.254], [4.364, 8.226, 22.015], [2.661, 6.762, 16.416], [0.857, 9.48, 20.432], [7.867, 4.23, 20.435], [9.505, 10.62, 18.816], [6.08, 7.978, 18.676], [2.316, 8.199, 18.077], [0.864, 1.507, 20.626], [2.612, 5.639, 20.922], [4.364, 6.754, 20.629], [0.973, 4.246, 18.181], [6.107, 5.136, 18.743], [6.116, 4.268, 22.39], [9.82, 2.966, 18.411], [7.867, 1.507, 20.623], [2.474, 2.872, 18.697], [5.861, 1.582, 15.101], [0.864, 4.229, 20.439], [2.611, 9.519, 22.383], [6.115, 7.078, 22.442], [7.867, 2.974, 22.017], [6.115, 5.64, 20.919], [6.038, 6.672, 17.116], [4.366, 9.479, 20.432], [4.531, 5.264, 16.692], [9.678, 8.183, 17.908], [6.113, 1.166, 16.98], [9.384, 7.188, 15.224], [9.719, 5.476, 18.788], [7.954, 10.699, 16.784], [7.866, 8.226, 22.015], [0.792, 0.544, 16.994], [9.61, 4.266, 22.393], [9.465, 1.505, 17.091], [2.73, 1.462, 17.141], [0.861, 8.227, 22.016], [2.627, 5.476, 18.681], [9.612, 7.074, 22.444], [9.615, 10.888, 20.917], [9.615, 1.823, 22.444], [0.862, 6.755, 20.628], [4.237, 9.126, 18.301], [7.973, 5.705, 16.97], [1.993, 3.335, 16.38], [1.619, 9.72, 13.979], [2.615, 4.269, 22.394], [0.864, 2.973, 22.021], [1.382, 2.286, 11.082], [4.524, 3.125, 12.376], [7.39, 2.714, 17.355], [8.572, 0.284, 12.017], [2.592, 5.677, 14.766], [0.567, 6.416, 13.86], [7.244, 8.261, 16.504], [9.61, 6.637, 16.935], [9.627, 3.001, 15.78], [6.029, 3.989, 15.036], [0.754, 3.952, 13.93], [6.987, 8.438, 13.492], [3.915, 3.176, 14.169], [10.253, 10.457, 14.223], [2.782, 0.812, 15.015], [4.4, 7.818, 16.726], [2.354, 3.951, 14.743], [4.319, 1.387, 14.344], [7.787, 7.784, 14.916]]}, "run_times": ["melt and quench of 2 cells with the learned potential PET-MAD, 64 runs (163 atoms): 1,989 to 5,285 s each on 4 vCPUs (AMD EPYC, Intel Xeon).", "r²SCAN relaxation, 127 runs (163 atoms): 100 to 832 s each on 16 vCPUs (AMD EPYC, Intel Xeon).", "HSE06 single point, 4 runs (163 atoms): 403 to 799 s each on 16 vCPUs (AMD EPYC, Intel Xeon)."]}